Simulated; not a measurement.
{"formula": "In3S4", "space_group": "Fd-3m", "property": "core-level binding energy in X-ray photoemission", "of": {"line": "In 3d5/2"}, "method": {"name": "HSE06 without the valence electrons' spin–orbit coupling, with a core electron lifted to the Fermi level on one atom in a supercell of 56 atoms, and the valence electrons relaxed (ΔSCF)", "program": "dft", "known_error": "In our tests without moments, this calculation in HSE06 put 15 measured lines of elements past Ti too low by 0.4 to 2.8 eV, so only differences between one element's crystals should be set against measurements."}, "notes": ["The sites of In are numbered as the structure lists them, and a value without a site is the mean over its atoms.", "The energies are the calculation's own, with no measured line to set their scale. In the supercell, the DFT code's search for a lower state of the electrons was off. Satellites, vibrations and surfaces are left out.", "The remaining notes are on the crystal's structure and ground state.", "A real form can lie above another if it is made at high pressure or temperature. DFT can also misrank two forms, as r²SCAN puts rutile above anatase, and hcp Co above bcc."], "caution": "The crystal's structure or ground state is in some doubt; see the notes after the results.", "values": {"binding_energy_from_the_fermi_level_eV": 442.09, "binding_energy_from_the_fermi_level_by_site_eV": {"In1": 442.15, "In2": 442.05}, "counted_from": "the Fermi level"}, "structure": {"origin_choice": 2, "cell": {"a": 11.052}, "sites": [["In", "8a", 0.125, 0.125, 0.125], ["In", "16d", 0.5, 0.5, 0.5], ["S", "32e", 0.2585, 0.2585, 0.2585]], "relaxed_in": "r²SCAN", "starting_structure": "a calculated one from the Materials Project"}, "ground_state": {"method": "r²SCAN", "program": "dft", "energy_above_hull_meV_per_atom": 74, "magnetic_order": "none"}, "notes_on_the_results": {"notes": ["The same calculation in plain r²SCAN gives a mean of 444.50 eV. Part of that difference is the core's own, and alike in all of the element's crystals.", "The remaining notes are on the crystal's structure and ground state.", "Another structure of this formula, one from Alexandria in space group R-3m, lies 17 meV per atom below the crystal."]}, "run_times": {"this_property": ["HSE06 single point (14 atoms, 108 k-points): 56 s on 16 vCPUs (AMD EPYC).", "HSE06 ΔSCF core-level binding energy from a ground state and a spin-polarised core-hole run, 2 runs (56 atoms, 3×3×3 k-mesh): 26 to 32 min each on 32 vCPUs (Intel Xeon).", "r²SCAN single point (14 atoms, 108 k-points): 9 s on 4 vCPUs (AMD EPYC).", "r²SCAN ΔSCF core-level binding energy from a ground state and a spin-polarised core-hole run, 2 runs (56 atoms, 3×3×3 k-mesh): 87 s to 1.9 min each on 16 vCPUs (AMD EPYC).", "Together these used 32 vCPU-hours."]}}